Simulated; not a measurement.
{"formula": "ScNbO4", "space_group": "Pnc2", "property": "point defect", "of": {"defect": "Nb on Sc's site"}, "method": {"name": "r²SCAN supercell at one k-point, searched from several starting structures in PBEsol, relaxed in VASP, given its energies by single points in our DFT code, corrected for its size, and set against HSE06's band edges", "program": "VASP 6.6.1 for the supercells' structures, with our DFT code for their energies, our DFT code for the band edges and the permittivity, our DFT code for the search for higher spins, and pydefect 0.10.1 for the correction", "known_error": "This sort of defect wasn't checked systematically, but donors' levels deeper than 0.1 eV were 0.4 eV from measured ones on average, and anion vacancies' 0.6 eV; formation energies were 0.5 eV off for Schottky and Frenkel pairs, nearly all in halides, and a like calculation of neutral oxygen vacancies was 0.8 eV off. All those tests but the oxygen vacancies' had VASP's energies for the supercells, and not our DFT code's. For those energies the cells weren't relaxed again in our DFT code, which would usually change the energies only slightly. A capture's relaxation and emission peak are more sensitive to that."}, "notes": ["Charges from +2 to −2 were calculated, in a supercell of 96 atoms whose images lie 11.2 Å apart. There, at one mean-value k-point, away from Γ, VASP relaxed 24 defect structures with PBEsol, and then, with r²SCAN, the best at each charge that the defect held. A relaxation stops, often at its first step in the second functional, once it is predicted to gain under 4 meV more in the first or 8 meV in the second, and that gain is counted. One that runs out of steps may have up to 50 meV left. The size correction (after Kumagai and Oba) uses a static permittivity of 18 to 29 by axis.", "Where Nb has a partly filled d or f shell, its levels are less sure, since r²SCAN misplaces such a shell.", "The remaining notes are on the crystal's structure and ground state.", "In a wide-gap oxide of Ti, V, Nb, Ta, Mo or W, the gap in r²SCAN is typically 0 to 15% below the measured edge of absorption, by our tests."], "caution": "Some of these results are doubtful; see the notes after them.", "values": {"host_band_gap_eV": 4.92, "stable_charges": [2, 1, 0, -1, -2], "transition_levels": [{"charges": "+2/+1", "above_valence_band_eV": 3.88, "below_conduction_band_eV": 1.04}, {"charges": "+1/0", "above_valence_band_eV": 4.29, "below_conduction_band_eV": 0.63}, {"charges": "0/-1", "above_valence_band_eV": 4.42, "below_conduction_band_eV": 0.5}, {"charges": "-1/-2", "above_valence_band_eV": 4.53, "below_conduction_band_eV": 0.39}], "formation_energy_with_fermi_level_at_valence_band_top_eV": {"+2": -7.4, "+1": -3.52, "0": 0.78, "-1": 5.19, "-2": 9.72}, "formation_energy_with_fermi_level_in_mid_gap_eV": -2.48, "growth_for_these_energies": {"favours_the_defect": "most", "chemical_potentials_from_elements_at_0_K_eV": {"Nb": -1.01, "Sc": -4.33}, "in_equilibrium_with": ["solid NbO₂ from the Materials Project"]}, "opposite_growth": {"chemical_potentials_from_elements_at_0_K_eV": {"Nb": -7.69, "Sc": -7.99}, "in_equilibrium_with": ["O₂ gas at 1000 K and 1 bar", "solid Sc₂O₃ from the Materials Project"], "adds_to_formation_energy_eV": 3.02}, "unpaired_electrons": {"+2": 0, "+1": 1, "0": 2, "-1": 1, "-2": null}, "capture_of_a_carrier": {"charge_before": 1, "captures": "hole", "zero_phonon_line_eV": 3.88, "relaxation_energy_eV": 0.6, "mean_phonon_energy_meV": 86, "huang_rhys_factor": 7.0, "classical_barrier_to_nonradiative_capture_eV": 4.48, "emission_peak_if_radiative_eV": 3.28, "emission_width_at_300_K_eV": 0.55}}, "structure": {"cell": {"a": 5.104, "b": 4.813, "c": 5.705}, "sites": [["Sc", "2a", 0, 0, 0], ["Nb", "2b", 0.5, 0, 0.3667], ["O", "4c", 0.189, 0.2115, 0.2853], ["O", "4c", 0.337, 0.7397, 0.5658]], "relaxed_in": "r²SCAN", "starting_structure": "a calculated one from the Alexandria database"}, "ground_state": {"method": "r²SCAN", "program": "our DFT code", "energy_above_hull_meV_per_atom": 14, "magnetic_order": "none"}, "notes_on_the_results": {"notes": ["Aligned by the mean electrostatic potential, HSE06's valence-band top lies 0.71 eV below r²SCAN's, and its conduction-band bottom 0.43 eV above r²SCAN's, whose gap is 3.78 eV with the supercell's settings. Unless it is said below, a deep level stays put while those edges move, so its depth changes by that edge's shift.", "The formation energies and levels are from single points in our DFT code with r²SCAN, at the same k-point, on the structures that VASP relaxed: the perfect cell's and the defect's at charges of +2, +1, 0, −1 and −2. The elements' energies are our DFT code's too, as the chemical potentials are. The structures, the spins, the orbitals that decide which states count and the relaxation that follows a capture are VASP's. So are r²SCAN's own gap and band edges above, and the energy by which the perfect crystal traps a carrier, which therefore compares only roughly with the energies here.", "At a charge of +2, it has 6 O at 1.92 to 2.11 Å, where Sc had 6 O at 2.09 to 2.15 Å. At a charge of +1, with one unpaired electron and 62% of the atoms' spin on one Nb, it has 6 O at 1.97 to 2.12 Å, where Sc had 6 O at 2.09 to 2.15 Å. At a charge of 0, with two unpaired electrons and 41% of the atoms' spin on one Nb, it has 6 O at 1.99 to 2.13 Å, where Sc had 6 O at 2.09 to 2.15 Å. At a charge of −1, with one unpaired electron and 71% of the atoms' spin on three Nb, it has 6 O at 2.03 to 2.21 Å, where Sc had 6 O at 2.09 to 2.15 Å, and lies 0.3 Å off the site. At a charge of −2, with two unpaired electrons and 53% of the atoms' spin on two Nb, it has 6 O at 2.01 to 2.21 Å, where Sc had 6 O at 2.09 to 2.15 Å, and lies 0.3 Å off the site.", "Where a closed shell's last filled and first empty orbitals lay close in energy and were at least partly localised, our DFT code relaxed it in r²SCAN both without spin and as a triplet. For the charge of −2, where they lay 0.34 eV apart, the triplet was then relaxed in VASP too, and there it lies 0.03 eV lower than the closed shell, and so takes its place. So the spin at −2 is unsure in r²SCAN. No state with opposed spins and no net moment was sought.", "At a charge of +1 the defect can capture a hole from the valence-band top, which frees 3.88 eV. The atoms then move, by 1.0 amu^½ Å in mass-weighted distance, and give 0.60 eV to phonons, so the emission peaks at 3.28 eV. Of that relaxation, 0.29 eV is the correction for the cell's size, mostly for the ions' polarisation beyond it. The motion and its forces are only those within the cell. By the forces that set off that motion, the phonons' mean energy is 86 meV, and so the Huang–Rhys factor is 7.0. That makes the band 0.54 eV wide at half its height in the cold, and 0.55 eV at 300 K. The two states' parabolas cross 4.5 eV up, which is the classical barrier to capture without light. Any error in HSE06's gap passes into these energies. Stiff modes rule the phonons' mean energy, so the Huang–Rhys factor is a lower bound. This isn't the light of a transition within Nb's own d or f shells, which wasn't calculated. The hole is taken from its band's edge, though by this method it first traps itself in this crystal, by 0.66 eV, which would lower the zero-phonon line by as much. In our tests in GaN, this method's emission peaks were 0.15 to 0.9 eV too low.", "O₂ is taken as no richer than at 1000 K and 1 bar, and all else is at 0 K. With the Fermi level less than 3.70 eV above the valence-band top, or less than 0.06 eV below the conduction-band bottom, its energy is below zero, so it would form until it had pushed the Fermi level back.", "The level (−1/−2) lies inside r²SCAN's own conduction band, and would leave the gap if it moved with that edge to HSE06's. By this method, the last electron at a charge of −1 and −2 is bound hardly more deeply, if at all, than one that traps itself in the perfect crystal, which gains 0.51 eV with its self-interaction avoided. So it may belong or pass to the host, and those charges may not be stable. The charges 0 and −1 are stable by 0.06 eV at most, which is within this method's error, so they may not all be stable. Each charge's spin was chosen at a k-point that splits degenerate levels, and in PBEsol unless another came close there or a triplet was run as above, so a higher one may be the true one. Only the nearest neighbours are listed, so longer bonds may be left out. In such a compound of Nb, HSE06's gap may be too wide as well as too narrow, and the levels' depths err with it. The edges' error also passes into the formation energies of charged states, and of those with a shallow or localised carrier.", "The remaining notes are on the crystal's structure and ground state.", "The crystal lies 14 meV per atom above another structure of this formula, one from the Materials Project in space group P2/c."]}, "run_times": {"this_property": ["Our DFT code, r²SCAN single point (12 atoms, 72 k-points): 8 s on 4 vCPUs (AMD EPYC).", "Our DFT code, HSE06 single point with band energies (12 atoms, 36 k-points, bands at 2 k-points): 35 s on 16 vCPUs (AMD EPYC).", "Our DFT code, r²SCAN single point with band energies (12 atoms, 128 k-points, bands at 4 k-points): 10 s on 4 vCPUs (AMD EPYC).", "Our DFT code, r²SCAN DFPT Γ-point phonons, permittivity and Born charges with their ground state (12 atoms, 72 k-points, further k-points of its own for the field's response): 21 s on 16 vCPUs (AMD EPYC).", "pydefect, finite-size charge corrections, 26 runs: 2 to 4 s each on 4 vCPUs, summing to 70 s.", "Our DFT code, r²SCAN relaxation of a supercell's atoms, to compare its spins, 2 runs (96 atoms, 1 k-point): 7.5 min (5 steps) and 22 min (spin-polarised, 6 steps) on 4 vCPUs (Intel Xeon).", "Our DFT code, r²SCAN single point, 6 runs (96 atoms, 1 k-point): from 27 s to 4.0 min (spin-polarised) on 4 vCPUs (Intel Xeon), summing to 13 min.", "Its runs, timed or not, include those on the perfect crystal, and any on an element, but not those behind its hull of competing phases."]}}